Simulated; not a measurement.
{"formula": "Fe4CoAl", "space_group": "P4/mmm", "property": "magnetocrystalline anisotropy and orbital moments", "method": {"name": "r²SCAN with spin–orbit coupling, in the projected form, by second variation, summed by tetrahedra", "program": "dft", "known_error": "On 20 ferromagnetic metals in our tests, given their measured structures and orders, it had the measured easy direction for 16 and the anisotropy constant within a factor of two for 10, but another order can reverse its sign. r²SCAN has no unique form for spins that can tilt. On 60 random magnets with small cells, in the DFT code but with smearing, older PAW data and coarser k-meshes, the spin–orbit part in its multicollinear form, which we trust less, differed from the projected form's by a median of 21%, and had the other sign for 6. In the projected form, second variation came within 10% of self-consistent runs for 56 of the 58 of those that had both."}, "notes": ["The anisotropy is for 0 K, and includes the dipolar energy. We haven't tested the orbital moments against measurements.", "An element's sites are numbered as they come in the structure.", "The remaining notes are on the crystal's structure and ground state.", "r²SCAN puts the magnetic metals Cr, Fe and Co too low in energy beside many of their compounds, so one that has been made can seem unstable, most of all where that element is among its competing phases.", "r²SCAN can give a metal moments that are too large, or that the real one lacks, and can choose the wrong order."], "structure": {"cell": {"a": 2.947, "c": 8.205}, "sites": [["Fe", "2g", 0, 0, 0.329], ["Fe", "2h", 0.5, 0.5, 0.1655], ["Co", "1a", 0, 0, 0], ["Al", "1d", 0.5, 0.5, 0.5]], "relaxed_in": "r²SCAN", "starting_structure": "a calculated one from the Alexandria database"}, "values": {"anisotropy_constant_MJ_per_m3": -1.13, "anisotropy_energy_meV_per_magnetic_atom": -0.1, "easy_plane_at_right_angles_to": "c", "direction_is_clear_of_the_k_point_error": true, "field_that_turns_it_out_of_the_plane_T": 1.4, "spin_magnetisation_T": 1.97, "orbital_moments_μB": {"spins along c": {"Fe1": 0.058, "Fe2": 0.051, "Co": 0.071, "Al": -0.002}, "spins along a": {"Fe1": 0.078, "Fe2": 0.051, "Co": 0.079, "Al": -0.002}}}, "ground_state": {"method": "r²SCAN", "program": "dft", "energy_above_hull_meV_per_atom": 74, "magnetic_order": "ferromagnetic"}, "notes_on_the_results": {"notes": ["Spin–orbit coupling is added to the collinear state by second variation. In r²SCAN the spin moments within atomic spheres are Fe1 2.52, Fe2 2.92, Co 1.94, Al −0.11 μB. The magnetic atoms are taken to be those of Fe1, Fe2 and Co.", "The spins lie in the plane at right angles to c. Along c they cost 0.100 meV per magnetic atom more, so K = −1.13 MJ/m³, to within about 0.03 from the k-points and how they are summed.", "In meV per magnetic atom, the energy along a less that along c is made of −0.091 from spin–orbit coupling in second variation with smearing, +0.006 from removing the smearing and −0.014 from the dipolar fields between the atoms (without a sample's shape). Half the change in each element's spin–orbit energy is Fe −0.058, Co −0.034, Al +0.002. That splits what two elements cause together equally between them, and would add up to the first part if second order were exact.", "Orbital moments are means over a site's atoms, projected on orthogonalised (Löwdin) atomic orbitals, in second variation, and positive where parallel to the atom's spin.", "As a magnet it has no easy axis, and so no magnetic hardness.", "The dipolar part is summed over the spin density of the run without spin–orbit coupling. It leaves out each atom's field on itself, taking an atom to be all the points that lie nearest to it.", "In its projected form, r²SCAN sees the spin density only along the direction that is being tested, so a tilt of the spins away from that direction has no exchange field.", "The finest k-mesh has 3,888 points. The directions' energies are summed on it by tetrahedra, which have no smearing but converge more slowly with the k-mesh. The density, the spin and orbital moments and the elements' shares have a Gaussian smearing of 0.1 eV. The PAW data and the cutoff, of 561 eV, are the defaults of the DFT code."]}, "run_times": {"this_property": ["r²SCAN single point (6 atoms, 486 k-points, spin-polarised): 10 s on 4 vCPUs (Intel Xeon).", "NumPy and SciPy, dipolar sum over the spin density: 2 s on 4 vCPUs (Intel Xeon).", "r²SCAN single point with force-theorem magnetic anisotropy, continued from the converged state (6 atoms, 486 k-points, 3,888-point k-mesh for the non-self-consistent bands, spin-polarised): 74 s on 4 vCPUs (Intel Xeon).", "Together these used 5.7 vCPU-minutes."]}}